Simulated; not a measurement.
{"formula": "BaNp(PO4)2", "space_group": "C2/c", "property": "refractive index and optical absorption", "method": {"name": "r²SCAN by independent particles, moved to HSE06's gap, without excitons, local fields, phonons or spin–orbit coupling", "program": "dft", "known_error": "We have no test on magnets, and in our tests on 54 other crystals with direct gaps over 1.2 eV, it missed the refractive index measured below the gap by 3% on average."}, "notes": ["Spin–orbit coupling, which is left out, splits a partly filled f shell, and may change the gap and this spectrum markedly.", "The onsets share the error of HSE06's gap. We have no test on such magnets, and in our tests on four magnetic dioxides of actinides HSE06 missed the measured gap by 0.3 eV on average.", "Coordinates of k are in the reciprocal axes of the conventional cell.", "The remaining notes are on the crystal's structure and ground state.", "A partly filled 5f shell has several states in r²SCAN, and a calculation can end in one that is up to 0.1 eV per atom above the lowest, with another gap and another ranking of the magnetic orders.", "The ground state's moments on neptunium are the spins alone, without the orbital moments that spin–orbit coupling brings. The real moments on neptunium, and their order, may be quite different, or they may vanish.", "r²SCAN puts the filled 5f levels of neptunium too high and the empty ones too low, so the real gap may be much wider than r²SCAN's, as it was by 1.5 to 2 eV in our tests of three dioxides.", "With spin–orbit coupling a gap in r²SCAN is usually too narrow, so it needn't be nearer the real one than the gap without.", "r²SCAN can choose the wrong magnetic order, or give one to a crystal that really has none."], "caution": "Some of these results are doubtful; see the notes after them.", "values": {"refractive_index_at_long_wavelengths": 1.77, "electronic_permittivity": 3.15, "refractive_index_at_589_nm": 1.8, "refractive_index_at_589_nm_by_polarisation": {"nearly perpendicular to the bc plane": 1.77, "at 5° from c": 1.8, "along b": 1.81}, "birefringence_at_long_wavelengths": 0.035, "birefringence_at_589_nm": 0.039, "abbe_number": 50, "onset_of_direct_absorption_at_1_per_μm_eV": 3.91, "onset_above_band_gap_eV": 0.06, "onset_of_direct_absorption_at_10_per_μm_eV": 5.57, "direct_absorption_at_589_nm_per_μm": 0, "efficiency_of_an_ideal_solar_cell_0.5_μm_thick_by_direct_absorption_percent": 0.1}, "structure": {"cell": {"a": 12.659, "b": 5.401, "c": 9.46, "beta": 102.44}, "sites": [["Ba", "4c", 0.25, 0.25, 0], ["Np", "4e", 0, 0.1855, 0.25], ["P", "8f", 0.0874, 0.2615, 0.6107], ["O", "8f", 0.0316, 0.1858, 0.9099], ["O", "8f", 0.1089, 0.4843, 0.1849], ["O", "8f", 0.1218, 0.2809, 0.4639], ["O", "8f", 0.1508, 0.0521, 0.7034]], "relaxed_in": "r²SCAN", "starting_structure": "a calculated one from the Materials Project"}, "ground_state": {"method": "r²SCAN", "program": "dft", "energy_above_hull_meV_per_atom": 0, "magnetic_order": "antiferromagnetic", "kind_of_order_is_decided_in_this_method": false}, "notes_on_the_results": {"notes": ["Every transition is moved up by 2.17 eV, which makes the least direct gap 3.86 eV, as in HSE06. That is also its band gap.", "The transition across r²SCAN's least direct gap, at the zone-boundary point k = (1, 0, −0.5), is forbidden or nearly so: its Kane energy 2|p|²/m is under 0.01 eV. No transition at that point up to 3.0 eV higher has a mean Kane energy of 1 eV.", "Some polarisation reaches 1 per μm at 3.89 eV, but from 4.04 to 4.21 eV none does, and only at 4.25 eV do they all. The first polarisation lies at 6° from a and the last at 23° from a, 29° apart. In between, the strongest absorption falls back to 0.00 per μm, at 4.11 eV.", "Up to 11 eV, the mean ε₂, smoothed, has peaks of 1.3 at 5.9 eV, 1.1 at 7.1 eV, 1.5 at 7.9 eV and 0.90 at 8.7 eV.", "The shift exceeds the gap that it corrects, so the strength of the absorption near the edge is uncertain. Where that absorption is strong, the index is uncertain too, even at long wavelengths. In a magnet one shift for all transitions is crude, and those within an ion's own shell, which colour many such crystals, are missing. With Np, spin–orbit coupling could lower the edge by anything from almost nothing to about 1.2 eV, depending on which states form it. If p, d or f levels of Np form a band edge, spin–orbit coupling mixes them, which can brighten a weak or forbidden transition, though not one that parity forbids, and can shrink the spread between polarisations. r²SCAN misplaces the f levels of Np, so the transitions from or to them are unreliable.", "A weaker band lies below the main absorption, and the onset at 1 per μm may be either's.", "The remaining notes are on the crystal's structure and ground state.", "The magnetic order is undecided, since the lowest states are too close to rank with confidence.", "The gap depends on the order: in r²SCAN and on the same k-points, another state, with a net moment of 3.0 μB per formula unit, has a gap that is 0.12 eV narrower."]}, "run_times": {"this_property": ["HSE06 single point with band energies, 2 runs (24 atoms, 30 k-points, bands at 4 k-points, spin-polarised): 8.9 to 9.1 min each on 16 vCPUs (AMD EPYC).", "PBEsol+U single point, 2 runs (24 atoms, 9 k-points, spin-polarised): 20 to 38 s each on 4 vCPUs (AMD EPYC).", "PBEsol+U search for the lowest filling of the orbitals (24 atoms, 9 k-points, spin-polarised, light settings): 74 s on 4 vCPUs (AMD EPYC).", "r²SCAN single point with independent-particle optics, 2 runs (24 atoms, 120 k-points, spin-polarised): 99 s (1 k-point for the optics, 68 empty bands) and 19 min (104 empty bands) on 16 vCPUs (AMD EPYC).", "Together these used 10 vCPU-hours."]}}